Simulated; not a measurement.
{"title": "H• breaking the last Ge–Si back bond of (*Si)GeH₃, from the Ge side, on Si₀.₅Ge₀.₅(100)-(2×1), with one H on each dimer atom (after 2 H₂), at site 5", "sort": "a radical's attack on the last back bond", "process": "chemical etching, by neutral molecules or atoms in a vacuum, with no ions, light or solvent", "equation": "(*Si)GeH₃ + H(g) → *Si• + GeH₄(g)", "notation": "A star marks an atom that is bound to the rest of the solid, a dot a dangling bond, and (g) one molecule or atom in the gas.", "surface": "Si₀.₅Ge₀.₅(100)-(2×1), with one H on each dimer atom. The surface had already been through (*Ge)(*Si)(*SiH)GeH + H₂(g) → (*Ge)(*Si)GeH₂ + *SiH₂. Then came (*Ge)(*Si)GeH₂ + H₂(g) → (*Si)GeH₃ + *GeH. Each earlier step gave the lowest such product that a search found, whatever its barrier.", "molecules": ["H, hydrogen atom"], "series": [{"series": "A radical breaks one of a surface atom's bonds (the etchant: H; the atom's end groups: H₃; the atom's bonds to the solid: 1; the atom that the radical attacks: the reacting one; the earlier steps: 2 × H₂; the kind of bond: one to the solid)", "what_changes": "the surface and its site", "here": "Si₀.₅Ge₀.₅(100)-(2×1), with one H on each dimer atom; site 5; (*Si)GeH₃; bond to *Si (a back bond)"}, {"series": "A radical breaks one of a surface atom's bonds (the etchant: H; the surface: Si₀.₅Ge₀.₅(100)-(2×1), with one H on each dimer atom; the site: 5; the atom's end groups at first: H; the atom that the radical attacks: the reacting one; the kind of bond: one to the solid; the earlier steps' gas: H₂)", "what_changes": "the number of earlier steps on that atom, and where an atom has unlike bonds the one that breaks", "here": "2, (*Si)GeH₃, bond to *Si (a back bond)"}], "method": {"slab": "The slab was cut from the bulk crystal, with 7 atomic layers and an H-capped back. The lowest 2 layers and their H are held. For this record DFT relaxed all but the 32 held atoms of the slab's 84 (Ge₂₈Si₂₈H₂₈), in a periodic cell of 11.07 by 11.07 Å at 90° (1.22 nm²) that is 25 Å high. The cell's sides and the held atoms' places were set beforehand, with our DFT code, another plane-wave PAW code.", "dft": "Plane-wave PAW DFT in VASP 6.6.1, with a cutoff of 500 eV, a 2×2 mesh of k-points shifted from Γ by 0.5 and 0.5 of a step, Gaussian smearing of 0.01 eV and a dipole correction. Each gas is one molecule in a box, at the same cutoff. The PAW datasets are VASP's Ge_GW, Ge_d, H_GW and Si, whose projectors are applied in real space on slabs. Of an element's two, the one with the d shell as valence is for its atoms in the bonds that the search named, those that leave, those bound to N, O or F before the step, and a gas's. Structures were converged on r²SCAN+rVV10's own forces, to 0.03 eV/Å unless a doubt says otherwise, by our optimiser, in which a learned potential only chooses the next point. Each energy is then a single point from a fresh start, with its total moment held at a whole number. Where a closed shell on a slab had orbitals that polarise easily, or a narrow gap, a start with opposed moments was tried too, and a triplet if that won, if the gap was narrow or, in r²SCAN+rVV10, if one atom had filled and empty levels close together. A molecule with a small gap was tried at other total moments. Other methods began from r²SCAN+rVV10's moments, and on a slab kept an open shell's total. The lowest state is given, and that search can miss a lower one. The values in HSE06-D3(BJ), rev-vdW-DF2 and RPBE are such single points on r²SCAN+rVV10's structures, and not those methods' own minima or saddles. RPBE has no dispersion term, so can put a state that dispersion binds, as it does a large adsorbed molecule, far too high. Short launches in RPBE start each run, seed its spins, and print the charges of r²SCAN+rVV10's orbitals, which they then hold still. Their energies and forces, of which VASP can warn, aren't used. HSE06's exact exchange is on VASP's coarser grid (PRECFOCK = Fast), which by an estimate puts about 1% of such cases off by 0.02 to 0.05 eV, or over 10% of a small value.", "search": "Paths were searched with the potential PET-MAD (PET-MAD-S 1.6, learned from r²SCAN without spin), with D3(BJ) added. From 1 choice of reacting atoms it relaxed 80 poses with the bonds half made, tried to climb from 2 of them to saddles, and drove the bonds from 10 other starts, and found 10 paths, repeats included. 2 of the lowest paths were then tried in DFT. The record gives one that runs downhill from the gas if there is one, and otherwise the lowest, preferring those without side reactions. A lower path, or another reaction altogether, may exist. Any barrier between the gas and the path's start wasn't searched for in DFT. Beside those counts, a second search from 22 new starts, with another learned potential, offered DFT one further path. Paths that begin after some other reaction were refused. The lowest product was also sought by a second search, from new starts.", "clusters": "A value “on a cluster” is the slab's in HSE06-D3(BJ), plus the named method's less HSE06-D3(BJ)'s on H13GeSi4, which is cut from each structure around the reacting atoms, with H on its 8 cut bonds. A gas is its own cluster. Those runs are PySCF's, all-electron and scalar-relativistic (X2C), with density fitting and no counterpoise correction. The functionals are in x2c-TZVPPall with added diffuse functions, and the VV10 and rVV10 terms are evaluated on densities that were converged without them. CCSD(T) is on restricted Hartree–Fock orbitals in x2c-TZVPPall, with a frozen core, and without the empty natural orbitals that MP2 and HSE06 hardly fill. MP2 adds those orbitals and the step to x2c-QZVPPall with diffuse functions, without extrapolating. Whatever the cluster leaves out, such as most of a molecule's binding by dispersion, stays the hybrid's. In six steps of deposition, ωB97M-V's values on a cluster lay a mean 0.07 eV (6%) from its values on the whole slab in our DFT code, mostly binding more, and 0.19 eV (25%) for one adsorption.", "zero_point_terms": "They are harmonic, from the vibrations of 10 atoms at and around the reacting bonds, with all the others held. DFT's are from central differences of 0.03 Å, which soften the turning of an X–H, so that a free H₂'s or HF's reads up to about 200i cm⁻¹. "}, "known_errors": ["For five abstractions of H from silanes and germane by H or Br atoms in the gas, whose measured activation energies are 0.03 to 0.22 eV, r²SCAN+rVV10 and HSE06-D3(BJ) gave no barrier, and CCSD(T) on r²SCAN+rVV10's paths was 67% too low, so all missed our mark. The highest step of one atom's removal didn't predict the measured activation energies of eight whole etches of Si and SiO₂, and missed our mark. Three of those, all by halogens or their atoms, had a stage for which no path to a stable product was found, and the other five were off by 0.8 eV on average (about 80%). These checks, and any counts of repeated searches, are from calculations in our DFT code, another code. The quickest 26 of 28 steps that were searched afresh in both codes had the same sort of outcome, though in one a search found only a part of the path. Their r²SCAN+rVV10 barriers and other energies differed by a mean 0.018 eV (under 2%), and by at most 0.05 eV but for two reaction energies (0.13 and 0.28 eV), whose searches probably found different products. The other 2 weren't compared.", "In a random 44 steps with a whole barrier, a harder search from another seed moved that by a mean 0.04 eV (3%), and lowered no highest saddle by over 0.05 eV, but in two it found only a barrier 0.3 or 0.5 eV (5 or 48%) higher. Of eight with a partial or stray path, it lowered one by 1.05 eV (75% of those barriers' mean). Of 11 with no barrier, it gave a saddle in one. ", "Energies are electronic ones, extrapolated to no smearing, with no zero-point, thermal or entropy terms and no spin–orbit coupling. They hold for this slab and coverage, and the slab's size wasn't varied for this case.", "A surface that earlier steps prepared may not be in its lowest form. ", "The earlier steps leave the group in a pit, where its neighbours' new atoms can press on it, and its leaving relieves that strain. "], "doubts": ["Semilocal DFT spreads an unpaired electron too widely, which usually lowers a radical's barriers, and can remove them.", "The alloy is one random arrangement, with each layer half Ge and every dimer Si–Ge, whereas Ge gathers at a real face."], "reacting_bonds": {"mechanism_searched": "The radical binds to the reacting Ge atom, and the bond parts. An attack on the bond's other atom is another step.", "site_and_mechanism": "directly", "bonds_to_form": ["Ge54–H85"], "bonds_to_break": ["Ge54–Si43"]}, "outcome": "No barrier was found along this path. DFT followed it downhill to the reacted state. It starts 0.09 eV below the reactants apart, with the gas's nearest atom 2.3 Å from one of the surface's. That took a rough scan of the bonds' lengths out of a shallow minimum, which rose by no more than 0.01 eV. The step's largest rise is from the path's end to the products apart.", "values": [{"quantity": "barrier from the path's start to its end", "definition": "No saddle was found, in r²SCAN+rVV10. The other methods didn't test that.", "eV": {"r²SCAN+rVV10": 0.0}}, {"quantity": "largest rise", "definition": "Each method's own largest rise from one state to a later one, between the reactants and the products, among the states that it calculated. In r²SCAN+rVV10 it's from the path's end to the products apart.", "eV": {"r²SCAN+rVV10": 0.25, "CCSD(T) on a cluster": null, "HSE06-D3(BJ)": 0.37, "rev-vdW-DF2": 0.26, "RPBE": 0.07, "ωB97M-V on a cluster": null}, "agreement": "The slab's 3 methods with dispersion span 0.12 eV, or 48% of r²SCAN+rVV10's value.", "zero_point_term_to_add_eV": {"r²SCAN+rVV10": -0.02}}, {"quantity": "adsorption energy", "definition": "The energy of the path's start less that of the reactants apart. It's negative where the gas binds, before it reacts. Only places near the reacting sites were searched.", "eV": {"r²SCAN+rVV10": -0.09, "CCSD(T) on a cluster": 0.01, "HSE06-D3(BJ)": -0.02, "rev-vdW-DF2": -0.1, "RPBE": 0.07, "ωB97M-V on a cluster": 0.04}, "agreement": "The slab's 3 methods with dispersion agree on the sign, and span 0.08 eV. RPBE, without dispersion, has the opposite sign to r²SCAN+rVV10. ωB97M-V on a cluster has the opposite sign to r²SCAN+rVV10.", "zero_point_term_to_add_eV": {"r²SCAN+rVV10": 0.02}}, {"quantity": "reaction energy", "definition": "The energy of the products apart less that of the reactants apart. It's negative where the step releases energy. The surface after was relaxed from this path's end, and may not be in its lowest form.", "eV": {"r²SCAN+rVV10": -1.35, "CCSD(T) on a cluster": null, "HSE06-D3(BJ)": -1.14, "rev-vdW-DF2": -1.48, "RPBE": -2.0, "ωB97M-V on a cluster": null}, "agreement": "The slab's 3 methods with dispersion agree on the sign, and span 0.34 eV, or 25% of r²SCAN+rVV10's value. RPBE, without dispersion, has the same sign as r²SCAN+rVV10.", "zero_point_term_to_add_eV": {"r²SCAN+rVV10": 0.15}}, {"quantity": "reaction energy before anything leaves", "definition": "The energy of the path's end less that of the reactants apart.", "eV": {"r²SCAN+rVV10": -1.6, "CCSD(T) on a cluster": null, "HSE06-D3(BJ)": -1.51, "rev-vdW-DF2": -1.74, "RPBE": -1.81, "ωB97M-V on a cluster": null}, "agreement": "The slab's 3 methods with dispersion agree on the sign, and span 0.23 eV, or 14% of r²SCAN+rVV10's value. RPBE, without dispersion, has the same sign as r²SCAN+rVV10.", "zero_point_term_to_add_eV": {"r²SCAN+rVV10": 0.17}}, {"quantity": "desorption energy of what leaves", "definition": "The energy of the products apart less that of the path's end. It includes the surface's relaxation afterwards, and no barrier to it was searched for.", "eV": {"r²SCAN+rVV10": 0.25, "CCSD(T) on a cluster": null, "HSE06-D3(BJ)": 0.37, "rev-vdW-DF2": 0.26, "RPBE": -0.19, "ωB97M-V on a cluster": null}, "agreement": "The slab's 3 methods with dispersion agree on the sign, and span 0.12 eV, or 48% of r²SCAN+rVV10's value. RPBE, without dispersion, has the opposite sign to r²SCAN+rVV10.", "zero_point_term_to_add_eV": {"r²SCAN+rVV10": -0.02}}], "notes": ["A separate search over sites and conformers found no product of this equation alone that lies more than 0.05 eV below this path's.", "CCSD(T) on a cluster gave no energy for the path's end and the surface after the step. A closed shell or a doublet on the cluster can't stand for the slab's spin.", "ωB97M-V on a cluster gave no energy for the path's end and the surface after the step. A closed shell or a doublet on the cluster can't stand for the slab's spin."], "states": {"about": "All of these are r²SCAN+rVV10's, unless a key names another method. An atom's number is its place in the cell, and a bonded neighbour is any atom within about 1.3 times the sum of the covalent radii, which at a saddle can be a mere contact. Energies count from the surface before the step, with any arriving gas far away. Stiff vibrations are the harmonic ones above 1300 cm⁻¹, of the atoms around the reacting bonds alone. An atom's moment is that within its Voronoi cell. A slab's gap and edges are those of the whole thin slab at its k-points, surface states and underside included, so they aren't the material's own. Those points omit Γ, so they can overstate even the slab's gap, and serve only to compare states. Where a molecule has no bound empty level, its LUMO is a state of its box. The dipole is the whole cell's, and is positive where its positive end is on top. Bader's charges are left out where their basins were doubtful, and on a slab with covalent bonds between like atoms, where their signs can mislead. Hirshfeld's are on another scale, and are usually several times smaller. ", "in_order": [{"state": "the surface before the step", "is": "a minimum", "lengths_Å": {"Ge54–Si43": 2.4}, "stiff_vibrations_per_cm": [2067, 2099, 2124, 2157], "bonded_neighbours_Å": {"Si43": "Si51 2.34, Si34 2.37, Si35 2.40, Ge54 2.40", "Ge54": "H81 1.53, H83 1.53, H78 1.54, Si43 2.40"}, "hirshfeld_charges_e": {"Si43": 0.01, "Ge54": 0.17}, "gap_eV": {"r²SCAN+rVV10": 1.81, "HSE06-D3(BJ)": 2.21}, "band_edges_from_the_vacuum_eV": {"r²SCAN+rVV10": {"highest_filled": -5.11, "lowest_empty": -3.3}, "HSE06-D3(BJ)": {"highest_filled": -5.32, "lowest_empty": -3.11}}, "dipole_e_Å": -0.02}, {"state": "the arriving gas", "is": "an atom of H", "bonded_neighbours_Å": {"H85": "none"}, "hirshfeld_charges_e": {"H85": 0.0}, "moments_muB": {"molecule": 1.0, "H85": 1.0}}, {"state": "the path's start", "is": "a minimum", "energy_eV": -0.09, "lengths_Å": {"Ge54–H85": 2.68, "Ge54–Si43": 2.41}, "stiff_vibrations_per_cm": [2070, 2090, 2127, 2156], "bonded_neighbours_Å": {"Si43": "Si51 2.34, Si34 2.37, Si35 2.40, Ge54 2.41", "Ge54": "H81 1.53, H83 1.53, H78 1.54, Si43 2.41", "H85": "none"}, "hirshfeld_charges_e": {"Si43": 0.01, "Ge54": 0.15, "H85": 0.02}, "moments_muB": {"cell": 1.0, "H85": 0.89}, "gap_eV": {"r²SCAN+rVV10": 1.7, "HSE06-D3(BJ)": 2.2}, "dipole_e_Å": -0.05}, {"state": "the path's end", "is": "a minimum", "energy_eV": -1.6, "lengths_Å": {"Ge54–H85": 1.52, "Ge54–Si43": 4.03}, "stiff_vibrations_per_cm": [2134, 2150, 2155, 2160, 2162], "bonded_neighbours_Å": {"Si43": "Si51 2.33, Si35 2.34, Si34 2.36", "Ge54": "H85 1.52, H83 1.52, H81 1.52, H78 1.53", "H85": "Ge54 1.52"}, "hirshfeld_charges_e": {"Si43": 0.03, "Ge54": 0.23, "H85": -0.06}, "moments_muB": {"cell": 1.0, "Si43": 0.56}, "gap_eV": {"r²SCAN+rVV10": 0.77, "HSE06-D3(BJ)": 1.1}, "dipole_e_Å": 0.02}, {"state": "the surface after the step", "is": "a minimum", "stiff_vibrations_per_cm": [2163], "bonded_neighbours_Å": {"Si43": "Si51 2.33, Si35 2.34, Si34 2.36"}, "hirshfeld_charges_e": {"Si43": 0.02}, "moments_muB": {"cell": 1.0, "Si43": 0.57}, "gap_eV": {"r²SCAN+rVV10": 0.76, "HSE06-D3(BJ)": 1.08}, "band_edges_from_the_vacuum_eV": {"r²SCAN+rVV10": {"highest_filled": -4.73, "lowest_empty": -3.97}, "HSE06-D3(BJ)": {"highest_filled": -4.9, "lowest_empty": -3.82}}, "dipole_e_Å": 0.01}, {"state": "the leaving gas", "is": "a molecule of GeH₄", "lengths_Å": {"Ge54–H85": 1.52}, "stiff_vibrations_per_cm": [2155, 2171, 2172, 2172], "bonded_neighbours_Å": {"Ge54": "H81 1.52, H83 1.52, H85 1.52, H78 1.52", "H85": "Ge54 1.52"}, "hirshfeld_charges_e": {"Ge54": 0.25, "H85": -0.06}, "homo_lumo_gap_eV": {"r²SCAN+rVV10": 8.39, "HSE06-D3(BJ)": 8.63}}]}, "structures": {"about": "Positions in Å of the reacting groups and the atoms that hold them, with the vacuum along +z. The minima and saddles are r²SCAN+rVV10's. The slab is periodic in its plane, so two bonded atoms may be printed a cell apart.", "the path's start": "Si34 5.60 8.33 12.61; Si35 2.72 10.95 12.51; Si43 4.23 9.75 13.93; Si51 5.05 11.60 15.10; Ge54 3.99 8.37 15.89; H78 5.37 8.53 16.54; H81 2.92 8.86 16.87; H83 3.79 6.88 15.59; H85 3.92 6.52 17.83", "the path's end": "Si34 5.56 8.30 12.64; Si35 2.73 11.02 12.41; Si43 4.14 9.79 13.80; Si51 4.98 11.51 15.13; Ge54 4.01 7.81 17.31; H78 4.95 8.02 16.13; H81 3.09 9.02 17.44; H83 3.19 6.55 17.08; H85 4.84 7.65 18.59"}, "run_times": ["search for the lowest product with the learned potential PET-MAD and D3(BJ), 3 runs (82 to 85 atoms): 81 to 235 s each on 16 vCPUs (AMD EPYC, Intel Xeon).", "relaxations with the learned potential PET-MAD and D3(BJ) (84 atoms): 179 s on 8 vCPUs (AMD EPYC).", "search for the step's paths with the learned potential PET-MAD and D3(BJ) (85 atoms): 372 s on 16 vCPUs (AMD EPYC).", "starts for a second search with the learned potential PET-MAD and D3(BJ) (85 atoms): 156 s on 8 vCPUs (AMD EPYC).", "searches for saddles and their ends with a learned potential, and not DFT (85 atoms): 19 s on one shared H100.", "single points on a second search's paths with the learned potential PET-MAD and D3(BJ) (85 atoms): 36 s on 4 vCPUs (AMD EPYC).", "first guesses at the step's saddles with the learned potential PET-MAD and D3(BJ) (85 atoms): 118 s on 16 vCPUs (Intel Xeon).", "relaxations with a learned potential, and not DFT (80 atoms): 3 s on one shared H100.", "checks of the proposed structures with the learned potential PET-MAD and D3(BJ) (85 atoms): 31 s on 8 vCPUs (AMD EPYC).", "single points of a molecule or a capped cluster in HSE06-D3(BJ), ωB97M-V, r²SCAN+rVV10, in a triple-zeta basis, in PySCF, 4 runs (1 to 18 atoms): 7 to 266 s each on 8 vCPUs (AMD EPYC, Intel Xeon).", "CCSD(T) of a molecule or a capped cluster in a triple-zeta basis, with MP2 in a quadruple-zeta one, in PySCF, 3 runs (1 to 17 atoms): 4 to 287 s each on 8 vCPUs (AMD EPYC, Intel Xeon).", "CCSD(T) of a molecule or a capped cluster in a triple-zeta basis, with MP2 in a quadruple-zeta one, in PySCF (18 atoms): 785 s on 16 vCPUs (AMD EPYC)."]}